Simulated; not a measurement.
{"formula": "La6Cu6O17", "space_group": "P312", "property": "lattice thermal conductivity", "of": {"temperature_K": 300}, "method": {"name": "the phonons' Boltzmann equation with three-phonon, four-phonon and isotope scattering but none by electrons, and wave-like tunnelling between branches, on forces from r²SCAN", "program": "The DFT code, phono3py 4.13 and FourPhonon 1.3, with our own scripts for the force constants", "known_error": "In our test on six metals, against the lattice's part in published calculations that have the electrons' scattering, three came within 15% and three were about 2 to 4 times too high, and four carbides and nitrides that we checked for their high values were 4 to 9 times too high."}, "notes": ["The crystal is taken as perfectly ordered, and any mixing of its elements on one kind of site, as in a solid solution, would usually lower the conductivity, and greatly if their masses differ widely.", "The conductivity is a mean over directions, for the perfect lattice as it is at 0 K, whether or not that survives to this temperature.", "The force constants were fitted to the forces in 50 randomly displaced supercells, without the long-range forces of Born charges, which need a gap.", "In r²SCAN the crystal has no gap, or one of under 0.1 eV. Heat that electrons carry, which is most of a good metal's, is left out, and so is their scattering of phonons. In our test, InAs, InSb and black phosphorus, whose calculated gaps are under 0.1 eV, came within 13% of their measured conductivities. Cu, TiC and θ-TaN came within 15% of the lattice's part in published calculations that have that scattering, but W was 4 times as high. Al was about 2 to 3.5 times as high as published even without it. TiN, HfN, TaC and NbC, which were checked for their high values, were 4 to 9 times as high as published lattice parts.", "The strongest bonds set the cubic forces' share, which says little of a loosely held atom.", "The carriers' medians are weighted by the heat that each mode carries, and that of the free path needn't be the product of the other two. These medians follow whichever modes still carry the heat, so more scattering can raise them.", "Branches are counted from the lowest at each wavevector.", "The phonons' mesh has 245 wavevectors, and a listed mode's share of the heat is that of all its equivalent wavevectors together. The modes nearest Γ also stand for the longer waves that the mesh misses, so their shares, and those of the lowest frequencies, depend on the mesh. The four-phonon rates are sampled at random, so the lifetime and share of a mode that is scattered mostly that way can be far off.", "Tunnelling between branches is in the conductivity, and is left out of the shares of the heat and of the medians.", "An element's sites are numbered in the order in which the structure lists them.", "The heat capacity and the diffusivity too are the vibrations' alone.", "The supercells' electrons are smeared by 0.2 eV, which weakens any anomaly that comes from the Fermi surface.", "Wavevectors q are in the reciprocal axes of the conventional cell."], "caution": "Some of these results are doubtful; see the notes after them.", "structure": {"cell": {"a": 6.682, "c": 10.476}, "sites": [["La", "2g", 0, 0, 0.2058], ["La", "2h", "1/3", "2/3", 0.2547], ["La", "2i", "2/3", "1/3", 0.2768], ["Cu", "3j", 0.503, 0.497, 0], ["Cu", "3k", 0.1613, 0.8387, 0.5], ["O", "1a", 0, 0, 0], ["O", "1b", 0, 0, 0.5], ["O", "1c", "1/3", "2/3", 0], ["O", "1d", "1/3", "2/3", 0.5], ["O", "1e", "2/3", "1/3", 0], ["O", "6l", 0.0042, 0.3213, 0.3557], ["O", "6l", 0.3767, 0.0108, 0.8442]], "relaxed_in": "r²SCAN", "starting_structure": "a calculated one from the Alexandria database"}, "values": {"conductivity_W_per_m_K": 1.7, "conductivity_by_axis_W_per_m_K": {"a": 1.7, "b": 1.7, "c": 1.7}, "isotopically_pure_conductivity_W_per_m_K": 1.7, "conductivity_in_100_nm_grains_W_per_m_K": 1.3, "conductivity_by_axis_within_one_100_nm_grain_W_per_m_K": {"a": 1.3, "b": 1.3, "c": 1.3}, "frequency_below_which_heat_is_carried_in_100_nm_grains_cm-1": {"50%": 46, "90%": 219}, "percent_of_heat_by_the_lowest_three_branches_in_100_nm_grains": 59, "lattice_thermal_diffusivity_mm2_per_s": 0.69, "isochoric_heat_capacity_MJ_per_m3_K": 2.43, "heat_carriers": {"median_free_path_nm": 41, "median_speed_km_per_s": 2.7, "median_lifetime_ps": 13, "percent_of_heat_capacity_that_carries_half_the_heat": 0.27}, "frequency_below_which_heat_is_carried_cm-1": {"50%": 45, "90%": 159}, "percent_of_heat_by_frequency_cm-1": {"0 to 50": 67, "50 to 100": 12, "100 to 150": 11, "150 to 200": 3, "200 to 250": 2, "250 to 300": 1, "300 to 350": 1, "over 350": 4}, "percent_of_heat_by_branch": {"1": 23, "2": 28, "3": 21, "4": 4, "5": 2, "6": 1, "7 to 87": 23}, "modes_that_carry_the_most_heat": [{"branch": 3, "at": "q = (1/7, 0, 0)", "equivalent_wavevectors": 6, "frequency_cm-1": 46, "speed_km_per_s": 5.3, "lifetime_ps": 14, "percent_of_heat": 14.9}, {"branch": 2, "at": "q = (1/7, 0, 1/5)", "equivalent_wavevectors": 12, "frequency_cm-1": 30, "speed_km_per_s": 2.8, "lifetime_ps": 17, "percent_of_heat": 8.7}, {"branch": 1, "at": "q = (1/7, 0, 1/5)", "equivalent_wavevectors": 12, "frequency_cm-1": 29, "speed_km_per_s": 2.8, "lifetime_ps": 15, "percent_of_heat": 7.4}, {"branch": 1, "at": "q = (1/7, 0, 0)", "equivalent_wavevectors": 6, "frequency_cm-1": 21, "speed_km_per_s": 2.5, "lifetime_ps": 29, "percent_of_heat": 7.1}, {"branch": 2, "at": "q = (1/7, 0, 0)", "equivalent_wavevectors": 6, "frequency_cm-1": 26, "speed_km_per_s": 3.0, "lifetime_ps": 17, "percent_of_heat": 6.1}, {"branch": 2, "at": "q = (0, 0, 1/5)", "equivalent_wavevectors": 2, "frequency_cm-1": 20, "speed_km_per_s": 3.2, "lifetime_ps": 47, "percent_of_heat": 5.0}, {"branch": 1, "at": "q = (0, 0, 1/5)", "equivalent_wavevectors": 2, "frequency_cm-1": 20, "speed_km_per_s": 2.9, "lifetime_ps": 47, "percent_of_heat": 4.2}, {"branch": 3, "at": "q = (0, 0, 1/5)", "equivalent_wavevectors": 2, "frequency_cm-1": 35, "speed_km_per_s": 5.4, "lifetime_ps": 10, "percent_of_heat": 3.2}], "heat_capacity_weighted_anharmonic_linewidth_percent_of_frequency": 4.5, "cubic_forces_at_classical_thermal_displacements_percent_of_harmonic": 16, "four_phonon_percent_of_heat_carrying_phonons_scattering": 18, "tunnelling_percent_of_conductivity": 27}, "ground_state": {"method": "r²SCAN", "program": "dft", "energy_above_hull_meV_per_atom": 81, "magnetic_order": "none"}, "notes_on_the_results": {"notes": ["The conductivity would be 27% higher without four-phonon scattering, and unchanged in the relaxation-time approximation.", "Our own correction for the longest sound waves, which phono3py's mesh samples poorly, gives 16% of the conductivity.", "The grains' walls are taken to scatter every phonon. The conductivity in grains includes 0.45 W/(m K) of tunnelling, which was calculated again with the walls' scattering added to the modes' widths. The values by axis within one grain include tunnelling.", "Tunnelling isn't calculated again for the mean values without four-phonon scattering and with one isotope of each element, but is held at 0.45 W/(m K).", "By the fitted force constants, the lowest optical mode at Γ is 54 cm⁻¹, moving the atoms mostly along c, with 77% of its kinetic energy on La (60% on La3 and 10% on La1) and 18% on O; and the lowest mode of the waves that double the cell, at A, is 44 cm⁻¹, moving the atoms mostly perpendicular to c, with 65% of its kinetic energy on La (24% on La1 and 21% on La2), 19% on Cu (17% on Cu1) and 16% on O. A mode can be low because its atoms are heavy, so these shares needn't show which atom is held most loosely.", "At 300 K its phonons are strongly damped. Heat then also shifts their frequencies, which is left out, and can change the value by a third or more.", "A separate calculation of its harmonic spectrum, by frozen waves, found no imaginary mode at its own wavevectors.", "The remaining notes are on the crystal's structure and ground state.", "Another structure of this formula, one from the Materials Project in space group C2/m, lies 12 meV per atom below the crystal.", "By the formula's charges, there are holes on its Cu or its anions, which r²SCAN may spread too far. So the real crystal may have moments or a gap, as most other salts with such holes do in our calculations."]}, "run_times": {"this_property": ["Drawing of randomly displaced supercells: 2 s on 4 vCPUs (AMD EPYC).", "r²SCAN single point, 54 runs: from 27 s (87 atoms, 16 k-points) to 8.2 min (145 atoms, 40 k-points) on 16 vCPUs, summing to 1.8 h.", "phono3py and FourPhonon, phonon Boltzmann transport with three-phonon scattering and randomly sampled four-phonon processes, after a fit of force constants to given forces (29 atoms, 245 three-phonon q-points): 5.8 min on 16 vCPUs (AMD EPYC).", "Together these used 31 vCPU-hours."]}}